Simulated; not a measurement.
{"formula": "TaV2Sb", "space_group": "P4_2/mmc", "property": "electric field gradients and quadrupole couplings", "method": {"name": "r²SCAN", "program": "dft", "known_error": "In our tests on 74 crystals, none a known magnet or with a U, 83 quadrupole couplings lay typically 10% from the measured ones, but small ones can be far off, and in four salts with nearly degenerate d orbitals Fe's Mössbauer splittings were mostly 1.6 to 3 times too large."}, "notes": ["The gradients are for atoms at rest. Vzz is the tensor's principal value of largest size. A coupling is the size of eQVzz/h, for the isotope's tabulated quadrupole moment Q (Stone, IAEA, INDC(NDS)-0833, 2021).", "Spin–orbit coupling is left out, which can move the gradients at and beside Ta and Sb. In our tests it moved some heavy elements' by next to nothing, and Bi's in Bi₂Se₃ by over half.", "The gradients are those of the magnetic state, whose order, uneven filling of the orbitals or slight distortion can give a site a gradient or an asymmetry that the structure's symmetry forbids. Where it makes a site's atoms differ, the largest is given. An NQR line leaves out the hyperfine field of that order, which would split it."], "caution": "Some of these results are doubtful; see the notes after them.", "values": {"sites": {"Ta": {"Vzz_1e21_V_per_m2": -5.13, "asymmetry": 0.09, "isotope": "181Ta", "quadrupole_coupling_size_MHz": 393, "highest_NQR_line_MHz": 84.2}, "V": {"Vzz_1e21_V_per_m2": -2.47, "asymmetry": 0.99, "isotope": "51V", "quadrupole_coupling_size_MHz": 3.1, "highest_NQR_line_MHz": 0.595}, "Sb": {"Vzz_1e21_V_per_m2": -5.93, "asymmetry": 0.5, "Vzz_axis": "at right angles to c", "isotope": "121Sb", "quadrupole_coupling_size_MHz": 77.8, "highest_NQR_line_MHz": 22.3}}}, "structure": {"cell": {"a": 4.999, "c": 5.171}, "sites": [["Ta", "2e", 0, 0, 0.25], ["V", "4k", 0.2427, 0.5, 0.5], ["Sb", "2c", 0, 0.5, 0]], "relaxed_in": "r²SCAN", "starting_structure": "a calculated one from the Open Quantum Materials Database"}, "ground_state": {"method": "r²SCAN", "program": "dft", "energy_above_hull_meV_per_atom": 70, "magnetic_order": "antiferromagnetic", "kind_of_order_is_decided_in_this_method": false}, "notes_on_the_results": {"notes": ["By Löwdin's projections, Sb's p orbital along the axis of Vzz holds 1.23 electrons, and the two across it 1.24 each on average. These counts move charge from anions to cations, so they compare only between sites with like neighbours, and to about 0.03 electron. In our tests an imbalance of under 0.2 electron followed the gradient poorly.", "At Ta and V, a coarser mesh of k-points may change the gradient by up to a quarter, or by 0.04 × 10²¹ V/m² where it is small.", "Where the asymmetry is near 1, Vzz's sign and axis say little.", "The remaining notes are on the crystal's structure and ground state.", "The magnetic order is undecided, since the lowest states are too close to rank with confidence. DFT often gives a metal weak moments that the real one lacks, so this one's may not be real."]}, "run_times": {"this_property": ["r²SCAN single point with electric field gradients, 2 runs (8 atoms, spin-polarised): 79 s (1,452 k-points) and 3.4 min (3,136 k-points) on 16 vCPUs.", "r²SCAN single point (8 atoms, 686 k-points, spin-polarised): 1.9 min on 16 vCPUs (Intel Xeon).", "Together these used 1.8 vCPU-hours."]}}